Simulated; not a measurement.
{"formula": "Y3Pt2AuZn3", "space_group": "P-62m", "property": "Bader charges", "method": {"name": "r²SCAN, with Bader's analysis of the density", "program": "our DFT code", "known_error": "In our tests on over 100 crystals, our DFT code's and VASP's mean charges of an element differed by 0.01 e in the median, and by about 0.3 e at most, in perchlorates, where our DFT code's match a calculation with all the electrons."}, "notes": ["A Bader charge is not an oxidation state: in a salt it's usually smaller, and in an alloy it also counts how the atoms share the space.", "Our own script averages the atoms' charges, and gives any maximum of the density on a bond between two like atoms of a non-metal or metalloid to those atoms.", "Electrons between the atoms, as in an electride, count as an atom's unless the density has a maximum there.", "The values leave out spin–orbit coupling."], "structure": {"cell": {"a": 7.308, "c": 3.849}, "sites": [["Y", "3f", 0.4095, 0, 0], ["Pt", "2d", "1/3", "2/3", 0.5], ["Au", "1a", 0, 0, 0], ["Zn", "3g", 0.7432, 0, 0.5]], "relaxed_in": "r²SCAN", "starting_structure": "a calculated one from the Open Quantum Materials Database"}, "values": {"mean_charges_e": {"Y": 1.75, "Pt": -1.89, "Au": -1.39, "Zn": -0.03}, "mean_basin_volumes_Å3": {"Y": 15.0, "Pt": 28.3, "Au": 25.8, "Zn": 16.9}}, "ground_state": {"method": "r²SCAN", "program": "our DFT code", "energy_above_hull_meV_per_atom": 7, "magnetic_order": "none"}, "run_times": {"this_property": ["Our DFT code, r²SCAN single point with Bader charges (9 atoms, 637 k-points): 35 s on 4 vCPUs (AMD EPYC)."]}}